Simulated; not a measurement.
{"formula": "MgMnPt2", "space_group": "I4/mmm", "property": "orbital make-up of the electronic states", "method": {"name": "r²SCAN, with Löwdin's projections of the states", "program": "our DFT code", "known_error": "In our tests on 61 crystals, our DFT code and VASP agreed within 0.05 eV on a centre and 1 point on a share nine times in ten, but another choice of orbitals often changes a share by 10 to 60% of itself, and typically moves a centre by 0.1 eV, or by 0.3 for an early metal's d and 0.7 for a metal's p."}, "notes": ["Our DFT code projects the states on free atoms' orbitals, made orthogonal by Löwdin's method, and our own script averages over energy, so counts and shares are approximate.", "A shell's centre is the mean energy of the middle 80% of its filled states, over all its element's atoms, and its marks are the means around their 10% and 90% points. Its count includes its share of the bonds, so a formally empty shell has one too.", "Energies are from the Fermi level, and states are counted down to −12 eV. A shell may have gaps between its marks, so its centre is a mean and needn't be a level. Weight in a distant band can pull a mark far out, and the centre too.", "Densities of states are of both spins, and are converged to about 5%, except beside narrow peaks and in dips. Those at the Fermi level are averaged over about 0.1 eV, so beside a steep edge they take in its tail.", "These states are calculated without spin–orbit coupling, which would split Pt 5d.", "The remaining notes are on the crystal's structure and ground state.", "r²SCAN can give a metal moments that are too large, or that the real one lacks, and can choose the wrong order."], "caution": "Some of these results are doubtful; see the notes after them.", "structure": {"cell": {"a": 4.125, "c": 7.119}, "sites": [["Mg", "2a", 0, 0, 0], ["Mn", "2b", 0, 0, 0.5], ["Pt", "4d", 0, 0.5, 0.25]], "relaxed_in": "r²SCAN", "starting_structure": "a calculated one from the Open Quantum Materials Database"}, "values": {"filled_shells": {"Mn 3d": {"electrons_per_atom": 5.5, "centre_eV": -3.34, "lower_mark_eV": -5.2, "upper_mark_eV": -1.5}, "Pt 5d": {"electrons_per_atom": 9.3, "centre_eV": -3.53, "lower_mark_eV": -5.4, "upper_mark_eV": -1.7}}, "states_at_the_fermi_level_per_eV_per_atom": 0.19, "mean_states_per_eV_per_atom_in_ranges_from_the_fermi_level": {"−1.5 to 0 eV": 0.48, "−0.3 to 0 eV": 0.21, "0 to 0.3 eV": 0.2, "0 to 1.5 eV": 0.41}, "shares_at_the_fermi_level_percent": {"Pt 5d": 22, "Mn 3d": 17, "the rest": 61}, "states_at_the_fermi_level_per_eV_per_atom_of_its_element": {"Mn 3d": 0.13, "Pt 5d": 0.084}}, "ground_state": {"method": "r²SCAN", "program": "our DFT code", "energy_above_hull_meV_per_atom": 27, "magnetic_order": "antiferromagnetic"}, "notes_on_the_results": {"notes": ["Within 1.5 eV of the Fermi level the density of states, per eV and atom and averaged over about 0.1 eV, is highest (1.02) at −1.35 eV. Within 1.5 eV of the Fermi level it is lowest (0.19) at the Fermi level.", "The rest of the states lies in shells that aren't named, such as most elements' outer s, or in no orbital, as between the atoms. At the Fermi level it is so large that the named shells are a poor description. Most metals' empty p shells aren't projected on, so their neighbours' counts and shares take in part of that weight."]}, "run_times": {"this_property": ["Our DFT code, r²SCAN single point with density of states (8 atoms, 405 k-points, 2,304-point k-mesh for the density of states, spin-polarised): 20 s on 16 vCPUs (AMD EPYC)."]}}